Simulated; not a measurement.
{"formula": "BiCd2O2(AsO4)", "space_group": "Cmc2_1", "property": "large polarons", "method": {"name": "r²SCAN, by Fröhlich's model and Feynman's solution of it, from the band masses, the Born charges and the vibrations at Γ", "program": "dft", "known_error": "In our tests on six simple semiconductors and halides, the electrons' coupling lay within 20% of the value that follows from measurements in five (listed by Devreese, arXiv:cond-mat/0004497) and was half of it in CuCl (whose measured phonon we took from memory), and holes, edges of d or f bands and compounds of Pb, Bi or Po weren't tested."}, "notes": ["Spin–orbit coupling is left out. Where an edge is made of the levels of Bi or As, other than s levels, it can change that carrier's mass severalfold, and the other values change with the mass.", "Masses are in electron masses, at the polar phonons' energy from each band edge, and α is the Fröhlich coupling. The model leaves out short-range forces, which can trap a carrier whatever its α.", "Here k is in the reciprocal vectors of the cell that is given."], "structure": {"cell": {"a": 8.658, "b": 11.981, "c": 5.462}, "sites": [["Bi", "4a", 0, 0.0943, 0], ["Cd", "8b", 0.1961, 0.3961, 0.0049], ["As", "4a", 0, 0.3172, 0.5444], ["O", "4a", 0, 0.3212, 0.2327], ["O", "4a", 0, 0.444, 0.6856], ["O", "8b", 0.1544, 0.0021, 0.2596], ["O", "8b", 0.1609, 0.2537, 0.6526]], "relaxed_in": "r²SCAN", "starting_structure": "a calculated one from the Materials Project"}, "values": {"electron_frohlich_coupling": 3.35, "electron_polaron_binding_meV": 153, "electron_polaron_mass_m_e": 2.2, "hole_frohlich_coupling": 6.54, "hole_polaron_binding_meV": null, "hole_polaron_mass_m_e": null, "mean_longitudinal_polar_phonon_meV": 44}, "ground_state": {"method": "r²SCAN", "program": "dft", "energy_above_hull_meV_per_atom": 0, "magnetic_order": "none"}, "notes_on_the_results": {"notes": ["ε∞ is 4.14 and ε₀ is 14.9, and 1/ε∞ − 1/ε₀, as a mean over directions, is 0.174. The longitudinal polar modes that screen most lie between 14 and 101 meV. One mean stands for them only roughly.", "Electrons, at Γ: the conductivity mass is 0.99, and α uses ⟨√m⟩² = 1.1. Summed over the polar modes, α is 3.35, and with a mean phonon of 44 meV the length √(ħ/2mω) is 9.1 Å. The polaron is bound by 153 meV, and its mass is 2.2. With the band's anisotropy, the coupling adds to the polaron's mass, to first order, as α = 3.71 would in a round band. By direction and band, the masses run from about 0.54 to 2.0 or more, so one mass stands for them only roughly.", "Holes, at the zone-boundary point k = (0.5, 0.5, 0): the conductivity mass is 4.0, and α uses ⟨√m⟩² = 4.1. Summed over the polar modes, α is 6.54, and with a mean phonon of 44 meV the length √(ħ/2mω) is 4.6 Å. The polaron is bound by 325 meV, and its mass is 57. With the band's anisotropy, the coupling adds to the polaron's mass, to first order, as α = 7.78 would in a round band. By direction and band, the masses run from about 2.1 to 19 or more, so one mass stands for them only roughly. The polaron's binding and mass count as no value, since so strongly coupled a carrier may well trap itself and hop, which a large polaron's model doesn't describe. The conductivity mass and the polaron's mass are unsure, since they depend on how the band is interpolated and averaged between the calculated directions. At Γ the valence bands are within 0.05 eV of this edge, which a parabola with that conductivity mass wouldn't be, so the holes' values are rough.", "Each band within 0.12 eV of an edge is calculated out to 0.4 Å⁻¹ from it, and interpolated smoothly between the calculated directions. The conductivity mass is from the carriers' mean squared speed in those bands, by Boltzmann's weights. Their kT is set to two fifths of the phonons' energy, so that a parabolic band's current would be carried at that energy.", "For the coupling and the range of masses, a band is taken as a parabola in each direction, which understates α and the polaron's mass where it flattens further out. Where it doesn't reach the phonons' energy, the parabola is fitted where it comes nearest to that, and is rough. In the coupling, a split-off band counts by its Boltzmann factor at 300 K, or is left out if it's over 0.04 eV away and flat in some direction. A polaron's mass is the conductivity mass times the factor that Feynman's whole solution gives for the ellipsoid that best fits its band.", "The remaining notes are on the crystal's structure and ground state.", "Without spin–orbit coupling, a wide gap in r²SCAN of an oxide of Bi is typically within about 10% of the measured edge of absorption."]}, "run_times": {"this_property": ["r²SCAN DFPT Γ-point phonons, permittivity and Born charges with their ground state (20 atoms, 75 k-points, further k-points of its own for the field's response): 14 min on 4 vCPUs (Intel Xeon Platinum 8259CL).", "r²SCAN single point with band energies, 2 runs (20 atoms, 45 k-points): 28 s (bands at 56 k-points) and 31 s (bands at 91 k-points) on 16 vCPUs (Intel Xeon).", "Together these used 72 vCPU-minutes."]}}